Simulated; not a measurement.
{"material": "A free film of α-PbO₂-type (Pbcn) GeO2 with (001) faces, 6 layers of cations thick, in a 2×1 cell, at its crystal's own lattice, with 2 × (HF taken up) on each face of the cell", "series": ["A free film of a compound in the phase α-PbO₂-type (Pbcn) with (001) faces, 6 layers of cations thick, in a 2×1 cell, at its crystal's own lattice, with 2 × (HF taken up) on each face of the cell. What changes is the compound.", "A free film of α-PbO₂-type (Pbcn) GeO2 with (001) faces, 6 layers of cations thick, in a 2×1 cell, at its crystal's own lattice, with both faces ended alike. What changes is the ending."], "method": "Plane-wave PAW DFT in VASP 6.6.1, with static nuclei and a 600 eV cutoff, on a neutral periodic film of Ge24O48F4H4 with 14 Å of vacuum and a dipole correction. It was cut from the crystal's r²SCAN+rVV10 structure (indexed on a cell of 4.305, 5.324 and 4.773 Å at 90.0°, 90.0° and 90.0°), with a face of 8.611 × 5.324 Å at 90.0°. Energies are on a 1×3 k-mesh that is shifted off Γ. Levels are on a 2×4 one with Γ, which can miss a band's edge, and so are HSE06's energies, as differences from r²SCAN+rVV10's. One-shot HSE06 is HSE06's energy and levels on r²SCAN+rVV10's orbitals, without self-consistency. There is no vibrational energy, substrate or electrode. The learned potential PET-MAD, with an electrostatic term of ours, relaxed 792 arrangements of a face on 2 cuts of the crystal, with the inside held, and then 62 whole films. With its steps, r²SCAN+rVV10 relaxed 3 structures, and this is the lowest that keeps the phase. The others ended +0.15 and +0.22 eV from it. No larger cell was searched, and no other phase unless the film fell into it. Its cations were cut only as they can be in the face's smallest cell. Every atom was free, with no symmetry. The other functionals' values are single points on that structure and on its crystal's. By our own marks, a film keeps its phase if at most a twentieth of its middle layers' bonds break, as few are new, and as vectors they lie within 0.35 Å of the crystal's on average. A bond that moves by over 1.2 Å counts as broken.", "known_errors": ["We have no measured energy for this sort of ending.", "The crystals' ionisation energies in HSE06, one-shot or self-consistent, against 9 from photoemission on oxides and GaN: 7% off on average (our mark is 10%), and 3 are too large in size; the changes between them are 71% off (mark 50%), and 24 of 27 go the right way. This missed our marks.", "A search with twice the effort, from another seed, found a lower form, by over 0.02 J/m², in 3 of 34 films with an ending or moved ions that keep their phase. The largest gain was 0.09 J/m², or 8% of their mean surface energy.", "The records give the forms so found, but a film with no such start may have missed as much.", "With hydrogen on the faces, the levels depend on which of several nearly tied arrangements is lowest. In 33 of our first 94 watered films with several forms, those within 0.1 eV of each other differed by over 0.5 eV in the vacuum's step, and by up to 1.9 eV, or 30% of an ionisation energy.", "In PBEsol, Quantum ESPRESSO's energies for each area differ from VASP's by 1.1% on average, in 82 of our bare films.", "On average over the 15 of our bare GeO2 films that had both, one-shot HSE06 differs from self-consistent HSE06 by 0.5% in the energy for each area, +0.01 eV (+0.1%) in the ionisation energy and -0.02 eV (-0.6%) in the gap."], "thickness_at_the_crystal's_density_nm": 1.43, "r²SCAN+rVV10_phase": "Of the 72 bonds that its middle has as cut, it has broken 0, and it has made 0 new. As vectors they lie 0.03 Å from the crystal's. The coordination there is 6.0. So it keeps its phase.", "energies": {"about": "The film's energy over that of its crystal and the gases, for the area of its two faces, so it's their mean. The cell takes up 4 HF, as free molecules at 0 K.", "surface_energy_J_per_m2": {"r²SCAN+rVV10": 0.483, "r²SCAN": 0.295, "PBEsol": 0.248, "LDA": 0.28, "one-shot HSE06": 0.305, "spread_as_percent_of_the_main_value": 49}, "the_compound's_usual_phase": "rutile (P4₂/mnm)", "the_film's_energy_over_that_phase's_crystal_and_the_gases_meV_per_cation": {"r²SCAN+rVV10": 214.8, "r²SCAN": 179.2, "PBEsol": 157.3, "LDA": 158.2, "one-shot HSE06": 187.7}, "its_own_crystal's_part_of_that_meV_per_cation": {"r²SCAN+rVV10": 99.7, "r²SCAN": 108.8, "PBEsol": 98.0, "LDA": 91.3, "one-shot HSE06": 115.0}, "coverage": "4.36 × (HF taken up) per nm²", "energy_of_the_change_from_the_bare_film_eV": {"for": "each (HF taken up)", "r²SCAN+rVV10": -1.777, "r²SCAN": -1.612, "PBEsol": -1.402, "LDA": -1.844, "one-shot HSE06": -1.297, "methods_agree_on_the_sign": "yes"}}, "r²SCAN+rVV10_stress": {"about": "The film's stress beyond its crystal's, as the mean of its two faces. It's positive where a face would shrink, and x is along the cell's first axis.", "surface_stress_N_per_m": {"xx": 1.12, "yy": 2.24, "xy": 0.0}}, "levels_eV": {"the_top's_vacuum_over_the_bottom's": {"r²SCAN+rVV10": 0.0, "r²SCAN": 0.0, "PBEsol": 0.0, "LDA": 0.0}, "about_the_edges": "Against the vacuum beside each face. The film's own edges are its last filled and first empty levels, wherever in the film they lie. The crystal's edges are those of the bulk, placed by the mean potential at the middle layers' cations, so they leave out surface states and confinement.", "the_film's_own_edges": {"r²SCAN+rVV10": {"top": {"ionisation_energy": 8.35, "electron_affinity": 5.8}, "bottom": {"ionisation_energy": 8.35, "electron_affinity": 5.8}, "gap": 2.55}, "one-shot HSE06": {"top": {"ionisation_energy": 9.25, "electron_affinity": 5.49}, "bottom": {"ionisation_energy": 9.26, "electron_affinity": 5.49}, "gap": 3.77}}, "the_crystal's_edges": {"r²SCAN+rVV10": {"top": {"ionisation_energy": 8.61, "electron_affinity": 5.83}, "bottom": {"ionisation_energy": 8.61, "electron_affinity": 5.83}, "gap": 2.78}, "one-shot HSE06": {"top": {"ionisation_energy": 9.46, "electron_affinity": 5.51}, "bottom": {"ionisation_energy": 9.46, "electron_affinity": 5.51}, "gap": 3.94}}, "change_in_the_crystal's_ionisation_energy_from_the_bare_film_as_the_faces'_mean": {"r²SCAN+rVV10": -0.47, "one-shot HSE06": -0.46, "methods_agree_on_the_sign": "yes"}}, "r²SCAN+rVV10_structure": {"about": "Coordinations are Hoppe's effective ones, with their weighted bond lengths. An anion's charge is Bader's, with its hydrogens'. A face's anions are those down to 1.2 Å under its outer layer of cations.", "space_group_within_0.05_A": "P-1", "its_cut_leaves_two_like_faces": true, "the_crystal": {"coordination": 6.0, "bond_A": 1.89, "bader_charge_e": 2.59, "anions": ["16 O on 3 cations at 1.89 Å, -1.29 e"]}, "layers_of_cations_from_the_top": {"coordination": [5.2, 5.9, 6.0, 6.0, 5.9, 5.2], "bond_A": [1.866, 1.887, 1.892, 1.892, 1.887, 1.866], "bader_charge_e": [2.54, 2.58, 2.58, 2.58, 2.58, 2.54]}, "spacings_between_them_A": [2.391, 2.393, 2.385, 2.393, 2.39], "their_changes_from_the_crystal's_percent": [0.2, 0.3, 0.0, 0.3, 0.2], "each_face's_anions_and_any_foreign_ones_inside": {"top": ["2 F on 1 cation at 1.76 Å, -0.72 e", "2 O on 2 cations at 1.80 Å, -1.22 e", "4 O on 3 cations at 1.93 Å, -1.27 e", "2 OH on 2 cations at 1.93 Å, -0.58 e"], "bottom": ["2 F on 1 cation at 1.76 Å, -0.72 e", "2 O on 2 cations at 1.80 Å, -1.22 e", "4 O on 3 cations at 1.93 Å, -1.27 e", "2 OH on 2 cations at 1.93 Å, -0.58 e"]}, "cell_A": [[8.611, 0.0, 0.0], [0.0, 5.324, 0.0], [0.0, 0.0, 29.1]], "fractional_positions": {"F": "0.3938 0.8624 0.7594; 0.3558 0.3624 0.7593; 0.1440 0.6380 0.2407; 0.1060 0.1380 0.2406", "H": "0.2085 0.9890 0.7525; 0.5409 0.4889 0.7525; 0.9588 0.5114 0.2475; 0.2913 0.0113 0.2474", "O": "0.0937 0.5871 0.7345; 0.6559 0.0870 0.7345; 0.1293 0.0791 0.7344; 0.6202 0.5790 0.7344; 0.3588 0.6287 0.6801; 0.3910 0.1286 0.6801; 0.8515 0.6174 0.6799; 0.8981 0.1175 0.6799; 0.1352 0.3871 0.6512; 0.6146 0.8868 0.6511; 0.1194 0.8854 0.6482; 0.6303 0.3852 0.6482; 0.8835 0.8893 0.5958; 0.8660 0.3896 0.5957; 0.3668 0.3842 0.5949; 0.3833 0.8844 0.5948; 0.1350 0.6111 0.5693; 0.6149 0.1119 0.5690; 0.1163 0.1135 0.5687; 0.6335 0.6142 0.5685; 0.8833 0.1117 0.5136; 0.8662 0.6122 0.5133; 0.3667 0.6132 0.5131; 0.3835 0.1138 0.5127; 0.1163 0.8864 0.4873; 0.1332 0.3870 0.4869; 0.6337 0.3880 0.4867; 0.6166 0.8885 0.4864; 0.8664 0.3861 0.4315; 0.3836 0.8868 0.4313; 0.8850 0.8884 0.4310; 0.3649 0.3891 0.4307; 0.1166 0.1158 0.4052; 0.1331 0.6160 0.4051; 0.6338 0.6106 0.4043; 0.6163 0.1109 0.4042; 0.8695 0.6151 0.3518; 0.3804 0.1148 0.3518; 0.8853 0.1135 0.3489; 0.3647 0.6132 0.3488; 0.6018 0.8828 0.3201; 0.6483 0.3829 0.3201; 0.1088 0.8717 0.3199; 0.1410 0.3716 0.3199; 0.3705 0.9212 0.2656; 0.8796 0.4213 0.2656; 0.8439 0.9133 0.2655; 0.4061 0.4132 0.2655", "Ge": "0.5105 0.8711 0.7096; 0.2389 0.3710 0.7095; 0.7336 0.3304 0.7012; 0.0159 0.8304 0.7012; 0.2564 0.6505 0.6237; 0.4936 0.1498 0.6237; 0.0028 0.1630 0.6227; 0.7468 0.6624 0.6227; 0.0008 0.8398 0.5416; 0.7485 0.3412 0.5412; 0.2495 0.3432 0.5408; 0.5009 0.8445 0.5404; 0.9990 0.1557 0.4596; 0.2504 0.6571 0.4592; 0.7514 0.6590 0.4588; 0.4991 0.1604 0.4585; 0.7531 0.3379 0.3773; 0.4971 0.8373 0.3773; 0.0063 0.8505 0.3763; 0.2434 0.3498 0.3763; 0.4839 0.1700 0.2988; 0.7661 0.6699 0.2988; 0.2608 0.6293 0.2905; 0.9893 0.1292 0.2904"}}, "run_times": ["a crystal's r²SCAN+rVV10 relaxation in VASP, with steps from PET-MAD, 2 runs (6 to 12 atoms): 347 to 884 s each on 16 vCPUs (AMD EPYC).", "a search of the faces with the learned potential PET-MAD, 6 runs (36 to 80 atoms): 136 to 343 s each on 16 vCPUs (AMD EPYC, Intel Xeon).", "a film's r²SCAN+rVV10 relaxation in VASP, with steps from PET-MAD, 3 runs (36 atoms): 681 to 828 s each on 16 vCPUs (AMD EPYC, Intel Xeon).", "a film's r²SCAN+rVV10 relaxation in VASP, with steps from PET-MAD, 3 runs (80 atoms): 754 to 1,273 s each on 32 vCPUs (AMD EPYC, Intel Xeon).", "relaxations with the learned potential PET-MAD, 4 runs (36 to 80 atoms): 19 to 37 s each on 8 vCPUs (AMD EPYC, Intel Xeon).", "a film's single points in VASP, in r²SCAN+rVV10, r²SCAN, PBEsol and the LDA, with Bader's charges by critic2 (80 atoms): 1,799 s on 32 vCPUs (Intel Xeon).", "a film's one-shot HSE06 single point in VASP, after one in r²SCAN+rVV10 (80 atoms): 5,399 s on 32 vCPUs (Intel Xeon).", "a crystal's single points in VASP, in r²SCAN+rVV10, r²SCAN, PBEsol and the LDA, with Bader's charges by critic2, 3 runs (6 to 24 atoms): 267 to 495 s each on 16 vCPUs (AMD EPYC, Intel Xeon).", "a crystal's one-shot HSE06 single point in VASP, after one in r²SCAN+rVV10 (24 atoms): 512 s on 32 vCPUs (Intel Xeon).", "a crystal's one-shot HSE06 single point in VASP, after one in r²SCAN+rVV10, 3 runs (6 to 12 atoms): 287 to 1,395 s each on 16 vCPUs (AMD EPYC, Intel Xeon).", "a film's single points in VASP, in r²SCAN+rVV10, r²SCAN, PBEsol and the LDA, with Bader's charges by critic2 (36 atoms): 1,108 s on 16 vCPUs (AMD EPYC).", "a film's one-shot HSE06 single point in VASP, after one in r²SCAN+rVV10 (36 atoms): 1,594 s on 16 vCPUs (AMD EPYC).", "a crystal's single points in VASP, in r²SCAN+rVV10, r²SCAN, PBEsol and the LDA, with Bader's charges by critic2 (12 atoms): 314 s on 8 vCPUs (AMD EPYC).", "a molecule's r²SCAN+rVV10 relaxation in VASP, and its single points in the other functionals (2 atoms): 496 s on 16 vCPUs (AMD EPYC)."]}